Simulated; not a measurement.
{"formula": "ZrTi3Mn2", "space_group": "P4/mmm", "property": "electric field gradients and quadrupole couplings", "method": {"name": "r²SCAN", "program": "dft", "known_error": "In our tests on 74 crystals, none a known magnet or with a U, 83 quadrupole couplings lay typically 10% from the measured ones, but small ones can be far off, and in four salts with nearly degenerate d orbitals Fe's Mössbauer splittings were mostly 1.6 to 3 times too large."}, "notes": ["The gradients are for atoms at rest. Vzz is the tensor's principal value of largest size. A coupling is the size of eQVzz/h, for the isotope's tabulated quadrupole moment Q (Stone, IAEA, INDC(NDS)-0833, 2021). A site's number counts its element's sites in the structure's order.", "The remaining notes are on the crystal's structure and ground state.", "r²SCAN can give a metal moments that are too large, or that the real one lacks, and can choose the wrong order."], "caution": "Some of these results are doubtful; see the notes after them.", "values": {"sites": {"Zr": {"Vzz_1e21_V_per_m2": -7.12, "asymmetry": 0.0, "isotope": "91Zr", "quadrupole_coupling_size_MHz": 30.3, "highest_NQR_line_MHz": 9.09}, "Ti1": {"Vzz_1e21_V_per_m2": -0.79, "asymmetry": 0.0, "isotope": "49Ti", "quadrupole_coupling_size_MHz": 4.73, "highest_NQR_line_MHz": 1.01}, "Ti2": {"Vzz_1e21_V_per_m2": null}, "Mn": {"Vzz_1e21_V_per_m2": 1.7, "asymmetry": 0.0, "Vzz_axis": "along c", "isotope": "55Mn", "quadrupole_coupling_size_MHz": 13.6, "highest_NQR_line_MHz": 4.07}}}, "structure": {"cell": {"a": 3.024, "c": 10.24}, "sites": [["Zr", "1a", 0, 0, 0], ["Ti", "1d", 0.5, 0.5, 0.5], ["Ti", "2h", 0.5, 0.5, 0.2183], ["Mn", "2g", 0, 0, 0.3516]], "relaxed_in": "r²SCAN", "starting_structure": "a calculated one from the Alexandria database"}, "ground_state": {"method": "r²SCAN", "program": "dft", "energy_above_hull_meV_per_atom": 56, "magnetic_order": "ferrimagnetic"}, "notes_on_the_results": {"notes": ["In 10²¹ V/m², Vzz comes out as +1.59 (asymmetry 0.00) at Ti2. That isn't given as a value, since it changes much with the k-points.", "At Mn, a coarser mesh of k-points changes the gradient by 5%.", "At Zr and Ti1, a coarser mesh of k-points may change the gradient by up to a quarter, or by 0.04 × 10²¹ V/m² where it is small.", "The gradients are those of the magnetic state, whose order, uneven filling of the orbitals or slight distortion can give a site a gradient or an asymmetry that the structure's symmetry forbids. Where it makes a site's atoms differ, the largest is given. Vzz runs from +1.36 to +1.59 at Ti2. An NQR line leaves out the hyperfine field of that order, which would split it.", "The remaining notes are on the crystal's structure and ground state.", "In its magnetic order, a distortion shifts atoms by up to 0.02 Å, which is averaged out in the structure that is given."]}, "run_times": {"this_property": ["r²SCAN single point with electric field gradients, 2 runs (6 atoms, spin-polarised): 2.9 min (4,332 k-points) and 4.5 min (1,936 k-points) on 16 vCPUs (AMD EPYC).", "r²SCAN single point (6 atoms, 972 k-points, spin-polarised): 2.8 min on 4 vCPUs (AMD EPYC).", "Together these used 2.1 vCPU-hours."]}}